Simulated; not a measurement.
{"what": "the Si 2p and O 1s XPS lines at a defect", "defect": "a vacancy of O", "place": "3.5 Å into the amorphous SiO₂ from interface 1, Si(110) under SiO₂", "stack": "SiO₂ on Si(110)", "series": ["XPS lines: the O vacancy in a stack of SiO₂ on Si(110), by its depth at interface 1, Si(110) under SiO₂"], "model": "The clean cell has 231 atoms and is 10.9 × 11.5 Å in the plane. It repeats 19 Å of Si and 12 Å of amorphous SiO₂, with no vacuum. In the plane the Si has r²SCAN's lattice constant (a = 5.444 Å). The film is one small, fully bonded network of about 2.3 g/cm³, which stands in for the glass. The channel's atoms with one, two and three bonds to O number 10, 1 and 0 at interface 1, and 10, 0 and 0 at interface 2. The cell is one of 48 networks that were annealed by switching bonds under a model of springs, with six H atoms on chosen sorts of site. The learned potential PET-MAD relaxed the lowest, and r²SCAN chose among eight for a low energy, a clean gap, a small field in the channel and a usual density. The cell was aged until 47 anneals and pushes with PET-MAD proposed nothing that r²SCAN put 0.01 eV lower. r²SCAN then relaxed its atoms and its period. A real interface has many local structures, and this is only one.", "method": "XPS binding energies by ΔSCF in VASP 6.6.1, with plane waves to 420 eV and PAW potentials, in the screened hybrid HSE06, the meta-GGA r²SCAN and the GGA PBEsol, each self-consistent. A binding energy is the total energy with one core electron taken from one atom, less the ground state's, with the atoms held. The valence electrons relax about the hole. The hole is spherical and has no spin, and the other core electrons are frozen, so there are no multiplets, spin–orbit splittings, satellites or widths. The structures were relaxed beforehand in our DFT code's HSE06. The runs have the one k-point (¼, ¼, ¼). The electron leaves the cell, and the hole's periodic images are removed by this study's own solution of Komsa and Pasquarello's model, with the layers' calculated optical permittivities. That leaves a lone hole at its nearest interface, with the thick layer on each side going on for ever, and with any layer of under 8.5 Å between them as it is. No layer has free carriers. The defect has the lowest form that a search found near its site, from starts that were built by rule or proposed by learned potentials. It's named as it was built, and its bonds show what it became. Only a few of the added and near atoms have a hole. Most near ones were picked for a bond to an added atom or for the largest change of their potential in our DFT code, so they aren't typical. Each charge has the spin that a search for lower electronic states found in our DFT code, and keeps it with the hole. Of the charges that stayed at the defect, those given are up to three that HSE06 has lowest as the Fermi level crosses the gap of Si, with the one at its top, and the neutral one of a bare O vacancy. None under −4 was tried, and those over +4 only for some impurities and added protons. The defect's own images are removed by that model too, with static permittivities, and its cell is lined up with the clean stack at the far atoms. The PAW files are H, O and Si_GW. VASP's warning from BRMIX comes once, as a charged cell's run starts from neutral atoms' densities, and is harmless there. Where mixing didn't settle, a run went on by direct minimisation, and any error from FEXCP is that first try's.", "known_errors": "Against measurements, this study's HSE06 values (r²SCAN's at metals) were off on average by 0.32 eV (28.4%) in 55 shifts of atoms at interfaces or defects (with the right sign in 50 of the 51 of 0.3 eV or more), 0.33 eV (12.1%) in 16 shifts between layers (with the right sign in 16 of the 16 of 0.3 eV or more) and 0.42 eV (42% of a typical shift of 1 eV) in 38 lines counted from another element's or from a metal's Fermi level. Our marks are 25% with nine right signs in ten for each of the first two groups, and 0.5 eV for the third. By those, the first misses. Without GeO₂'s values, whose miss led us to change Ge's PAW file, the first group was 0.29 eV (26.6%) off, and the first misses. 49 more measured values have no calculated one. A measured peak's assignment to a bonding is itself often inferred, and some were measured on another shell, as Ga's and Ge's 3d. Of the shifts in the first two groups, Si's 36 were 0.20 eV (10.8%) off; O's 12 were 0.50 eV (32.1%) off. As a test of the frozen core, HSE06's shifts between gas molecules were set against all-electron ΔSCF in PySCF: Si 2p was, on average over 5 shifts, 0.26 eV (12%) too large; O 1s was, on average over 15 shifts, 0.02 eV (1%) off. In r²SCAN, a cell of twice the area moved six shifts in three clean stacks by up to 0.04 eV (4% of a shift of 1 eV), and a 4 × 4 mesh of k-points by up to 0.01. A shift between two layers includes this model's interface dipole. Its error can only be judged from the band offsets, which have the functional's own error too. In our DFT code's HSE06 its barrier for holes from Si into amorphous SiO₂, as a mean over its interfaces, is 0.91 eV (20%) under the median of 4 laboratories' measurements. Over this study's defects the size checks average 0.02, 0.03 and 0.07 eV at charges 0, ±1 and ±2 (about 9, 3 and 6% of the initial-state changes), though far-reaching forms have none. At ±3 and ±4, where few have one, the correction for the defect's images averages 0.4 eV (25%). No higher charge has one, so those are the least sure. ", "conventions": "A shift is positive where the binding energy is higher, and counts from a layer's mean line in the clean stack: Si 2p from that of the Si and O 1s from that of the amorphous SiO₂. A mean line is that of the layer's regular inner atoms, with their mean initial state and the mean screening of up to three of them. A shift's initial-state part is that of the core's Kohn–Sham level in the ground state, and its final-state part is the rest, which comes from how the hole is screened. Each binding energy is calculated as a difference from the same line in a gas, and put on an absolute scale by the measured Si 2p at 107.3 eV in SiH₄ (as given in Ozaki, arXiv:1607.05544, 2016) and O 1s at 539.9 eV in H₂O (as given in Huang, J. Chem. Theory Comput., 20, 7990, 2024). A shift uses no measured value. The valence edge of Si is its bulk's, at the layer's middle in the clean stack, in each functional's own bands, and a crystal's includes spin–orbit coupling. Its distance from this cell's last filled level is our DFT code's, with r²SCAN's for PBEsol. A measurement from the Fermi level is higher by that level's height over the edge. An IAO charge is an atom's charge in our DFT code's intrinsic atomic orbitals, in HSE06, without the hole. Atoms keep their numbers in the clean stack. A depth counts from the plane that divides two layers, which an interface's own atoms can lie on either side of. Both interfaces are Si(110) under SiO₂. Added atoms follow the last. A change is an atom's binding energy with the defect, less its own in the clean stack. Places in Å count from the defect's centre, with z across the layers. A size check is what a cell of twice the area, relaxed again, would add to a line's initial-state part, going by the potential at that atom in our DFT code's HSE06. The values don't include it.", "mean_lines_of_the_clean_stack": [{"line": "Si 2p", "layer": "Si", "inner_atoms": 72, "of_which_a_hole_counts_in_the_mean": 1, "shift_eV": "the zero", "Si 2p binding energy from the valence edge of Si, eV": {"HSE06": 99.14, "r²SCAN": 99.28, "PBEsol": 99.59}, "standard_deviation_of_their_initial_state_shifts_in_PBEsol_eV": 0.04, "slope_of_the_layer's_initial_state_shifts_along_z_in_PBEsol_eV_per_nm": 0.02, "part of the line that is screening by the other layers, in the continuum model, eV": 0.02}, {"line": "Si 2p", "layer": "amorphous SiO₂", "inner_atoms": 17, "of_which_a_hole_counts_in_the_mean": 3, "shift_eV": {"HSE06": 3.9, "r²SCAN": 4.02, "PBEsol": 3.65}, "Si 2p binding energy from the valence edge of Si, eV": {"HSE06": 103.04, "r²SCAN": 103.3, "PBEsol": 103.24}, "standard_deviation_of_their_initial_state_shifts_in_PBEsol_eV": 0.13, "slope_of_the_layer's_initial_state_shifts_along_z_in_PBEsol_eV_per_nm": 0.04, "part of the line that is screening by the other layers, in the continuum model, eV": -0.26}, {"line": "O 1s", "layer": "amorphous SiO₂", "inner_atoms": 34, "of_which_a_hole_counts_in_the_mean": 3, "shift_eV": "the zero", "O 1s binding energy from the valence edge of Si, eV": {"HSE06": 532.06, "r²SCAN": 532.38, "PBEsol": 532.55}, "standard_deviation_of_their_initial_state_shifts_in_PBEsol_eV": 0.11, "slope_of_the_layer's_initial_state_shifts_along_z_in_PBEsol_eV_per_nm": 0.04, "part of the line that is screening by the other layers, in the continuum model, eV": -0.22}], "the_same_atoms_in_the_clean_stack": [{"atom": "Si141", "place": "4.5 Å into the amorphous SiO₂ from interface 1", "bonds_angstrom": {"O180": 1.609, "O220": 1.618, "O229": 1.627, "O206": 1.627}, "iao_charge": 1.84, "Si 2p shift, eV": {"HSE06": 3.86, "r²SCAN": 3.97, "PBEsol": 3.6}, "parts_of_PBEsol's_shift_eV": {"initial_state": 1.28, "final_state": 2.32}}, {"atom": "Si136", "place": "3.6 Å into the amorphous SiO₂ from interface 1", "bonds_angstrom": {"O182": 1.595, "O223": 1.613, "O209": 1.627, "O229": 1.628}, "iao_charge": 1.84, "Si 2p shift, eV": {"HSE06": 3.75, "r²SCAN": 3.86, "PBEsol": 3.51}, "parts_of_PBEsol's_shift_eV": {"initial_state": 1.22, "final_state": 2.29}}, {"atom": "O206", "place": "5.9 Å into the amorphous SiO₂ from interface 1", "bonds_angstrom": {"Si158": 1.623, "Si141": 1.627}, "bond_angles_degrees": [131], "iao_charge": -0.92, "O 1s shift, eV": {"HSE06": 0.09, "r²SCAN": 0.07, "PBEsol": 0.07}, "parts_of_PBEsol's_shift_eV": {"initial_state": 0.05, "final_state": 0.02}}], "with_the_defect": [{"charge": "0", "net_spin_moment_mu_B": 0, "Fermi levels at which our DFT code's HSE06 has it lowest of the charges that stayed at the defect, in eV over the valence edge of Si where that layer comes nearest, in a gap of 1.13 eV": [0.0, 1.13], "place": "3.4 Å into the amorphous SiO₂ from interface 1", "new_bonds_angstrom": {"Si136–Si141": 2.43}, "atoms_with_a_hole": [{"atom": "Si141", "which": "1.4 Å from the defect's centre", "place": "4.4 Å into the amorphous SiO₂ from interface 1", "bonds_angstrom": {"O180": 1.624, "O220": 1.638, "O206": 1.648, "Si136": 2.426}, "iao_charge": 1.38, "Si 2p shift, eV": {"HSE06": 3.22, "r²SCAN": 3.28, "PBEsol": 3.01}, "parts_of_PBEsol's_shift_eV": {"initial_state": 1.16, "final_state": 1.85}, "change_eV": {"HSE06": -0.64, "r²SCAN": -0.68, "PBEsol": -0.59}, "parts_of_PBEsol's_change_eV": {"initial_state": -0.11, "final_state": -0.48}, "size_check_eV": -0.02}, {"atom": "Si136", "which": "1.4 Å from the defect's centre", "place": "3.6 Å into the amorphous SiO₂ from interface 1", "bonds_angstrom": {"O182": 1.618, "O223": 1.623, "O209": 1.644, "Si141": 2.426}, "iao_charge": 1.4, "Si 2p shift, eV": {"HSE06": 3.14, "r²SCAN": 3.2, "PBEsol": 2.94}, "parts_of_PBEsol's_shift_eV": {"initial_state": 1.12, "final_state": 1.82}, "change_eV": {"HSE06": -0.61, "r²SCAN": -0.66, "PBEsol": -0.57}, "parts_of_PBEsol's_change_eV": {"initial_state": -0.1, "final_state": -0.47}, "size_check_eV": 0.0}, {"atom": "O206", "which": "2.6 Å from the defect's centre", "place": "5.9 Å into the amorphous SiO₂ from interface 1", "bonds_angstrom": {"Si158": 1.626, "Si141": 1.648}, "bond_angles_degrees": [124], "iao_charge": -0.92, "O 1s shift, eV": {"HSE06": -0.27, "r²SCAN": -0.28, "PBEsol": -0.25}, "parts_of_PBEsol's_shift_eV": {"initial_state": 0.03, "final_state": -0.28}, "change_eV": {"HSE06": -0.35, "r²SCAN": -0.35, "PBEsol": -0.32}, "parts_of_PBEsol's_change_eV": {"initial_state": -0.03, "final_state": -0.29}, "size_check_eV": 0.0}], "near_atoms_angstrom": {"Si141": [0.93, -0.56, 0.92], "Si136": [-1.38, -0.34, 0.2], "O182": [-2.08, 0.55, -0.96], "O220": [2.17, 0.5, 1.0], "O180": [1.58, -1.94, 0.36], "O209": [-1.95, 0.12, 1.68], "O206": [0.41, -0.68, 2.48], "O223": [-1.87, -1.87, 0.03], "Si158": [-1.04, -0.14, 3.0], "O179": [1.43, 0.15, -2.94], "O165": [-0.87, 2.95, 1.65], "O166": [3.44, 0.1, -1.15], "Si159": [3.66, 0.64, 0.33], "Si157": [-2.87, 1.34, -2.13], "O175": [1.95, 3.27, -0.24], "H121": [-1.67, -1.78, -3.17], "Si137": [3.03, 0.14, -2.69]}, "PBEsol's initial-state changes of the near atoms' lines, with no hole, eV": {"Si141 2p": -0.11, "Si136 2p": -0.1, "O182 1s": 0.1, "O220 1s": 0.0, "O180 1s": 0.08, "O209 1s": -0.03, "O206 1s": -0.03, "O223 1s": 0.01, "Si158 2p": -0.04, "O179 1s": 0.11, "O165 1s": 0.01, "O166 1s": -0.04, "Si159 2p": -0.03, "Si157 2p": 0.08, "O175 1s": -0.05, "Si137 2p": -0.02}}], "agreement_of_the_functionals_on_the_changes": {"margin": 0.1, "all methods": {"on_each_atom's_sign": {"agree": 3, "disagree": 0}, "on_each_pair's_order": {"agree": 2, "disagree": 0, "too_close_to_tell": 1}}, "r²SCAN against HSE06": {"on_each_atom's_sign": {"agree": 3, "disagree": 0}, "on_each_pair's_order": {"agree": 2, "disagree": 0, "too_close_to_tell": 1}, "mean_difference": -0.03, "mean_absolute_difference_as_percent_of_the_mean_size": 5.6, "mean_absolute_difference_in_changes_between_atoms_as_percent_of_their_mean_size": 17.2}, "PBEsol against HSE06": {"on_each_atom's_sign": {"agree": 3, "disagree": 0}, "on_each_pair's_order": {"agree": 2, "disagree": 0, "too_close_to_tell": 1}, "mean_difference": 0.04, "mean_absolute_difference_as_percent_of_the_mean_size": 7.5, "mean_absolute_difference_in_changes_between_atoms_as_percent_of_their_mean_size": 6.9}}, "median minutes for one hole on 32 CPUs, with each functional starting from the last one's orbitals": {"PBEsol": 3.0, "r²SCAN": 3.9, "HSE06": 12.7}, "run_times": ["single points of the ground state in VASP, in PBEsol, then r²SCAN, then HSE06, 2 runs (230 to 231 atoms): 1,434 to 1,465 s each on 32 vCPUs (AMD EPYC, Intel Xeon).", "single points with a core hole in VASP, in PBEsol, then r²SCAN, then HSE06, 12 runs (230 to 231 atoms): 803 to 1,745 s each on 32 vCPUs (AMD EPYC, Intel Xeon)."]}